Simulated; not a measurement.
{"property": "core-level binding energies and their shifts (XPS)", "surface": "Mo(110), with half a layer of O in threefold hollows (2×1)", "species": "TiCl4 (titanium tetrachloride), adsorbed whole. Its Ti is bonded to 2 O of the surface; 1 of its Cl is bonded to 3 Mo of the surface; 1 of its Cl is bonded to 1 Mo of the surface.", "structure_from": "r²SCAN+rVV10 in our DFT code relaxed it, after a search with a learned potential. It's the lowest structure found in which the adsorbate stays whole, but the search also met a lower product of a reaction. In that functional it lies at -2.10 eV from the clean slab and the free adsorbate.", "series": ["Core levels after adsorption of compounds of Ti on Mo(110), with half a layer of O in threefold hollows (2×1), changing the ligands", "Core levels after adsorption of the compounds MCl4 on Mo(110), with half a layer of O in threefold hollows (2×1), changing the central atom M", "Core levels after adsorption of TiCl4 on metals with adsorbed O, changing the metal, with its usual cover of O", "Core levels after adsorption of TiCl4 on the metals, nitrides and oxides that meet in selective deposition, changing the surface"], "slab": "The slab was cut from the bulk crystal, with 4 atomic layers. The lowest 2 are held at the bulk's places. Here its cell has 64 Mo, 8 O, Ti and 4 Cl in all, on 1.12 nm², which makes 0.89 of the added species per nm². The pattern of O is borrowed from W(110).", "definition": "A binding energy is the energy that takes one electron out of that atom's core shell, with the other electrons relaxed and the nuclei held, as in the main line of an X-ray photoelectron spectrum (XPS). It counts from the Fermi level. For a shift from a gas, the clean face's work function is added. A shift is this line less the other, so that a positive one is a higher binding energy. Its initial-state part is the change in the depth of the shell's Kohn–Sham level without a hole, and its final-state part is the rest, which is negative where the hole is better screened. Satellites, multiplets and vibrations are left out.", "method": "Plane-wave PAW DFT in VASP 6.6.1, in r²SCAN, RPBE and PBEsol, all on that one structure, with a cutoff of 450 eV, real-space projectors, Gaussian smearing of 0.15 eV, a Γ-centred 3×3 mesh, and the Coulomb kernel cut off across the vacuum. The PAW files are Mo_sv, O, Ti_sv and Cl_GW. Each energy is the difference of two self-consistent total energies, with and without the hole (ΔSCF). The hole is spherical and has no spin, and the rest of the core is frozen. The runs have no spin. The electron goes to the Fermi level. Our own classical correction, for a charge and its mirror image with the calculated dipole, takes out the repulsion of the hole's periodic images. Charges are Bader's, from critic2, and count the hole's own. They're only a rough guide to a shift, since a hole makes its atom's basin swell, and the border between two atoms of one element moves easily. So a species' gain of Bader electrons overstates what the hole draws from the slab, most of all where its atom is bonded to the surface. A bond here is a distance within about 0.4 Å of the sum of two covalent radii.", "scale": "The calculation gives only differences, so each functional is made to match one measured line of each element, which no shift depends on: Ti 2p3/2 at 453.8 eV from the Fermi level in titanium (as given by the X-Ray Data Booklet); Cl 2p3/2 at 207.39 eV in HCl gas (as given by Beach, 1985); Mo 3d5/2 at 227.9 eV from the Fermi level in molybdenum (as given by the X-Ray Data Booklet); O 1s at 539.9 eV in H2O gas (as given by Ozaki et al., 2016).", "known_errors": "Our lab check was on faces of metals, clean and with atoms or small molecules. r²SCAN missed 19 measured shifts of the substrate's own top atoms by 0.07 eV on average, or 20% of their mean size (RPBE by 0.06 eV and PBEsol by 0.06 eV), and by 0.1 at most, and had the right sign in 15 of the 15 of 0.2 eV or more. It missed 34 binding energies by 0.20 eV on average, or 0.05% (RPBE by 0.26 eV and PBEsol by 0.27 eV), and by 0.7 at most. In a change of those from one species or surface to another it missed by 0.29 eV, or 23% of the changes' mean size. That met our own marks. It had no case like this one, with such a species on this sort of substrate, so these values' errors may be larger. A transition metal's own line in a compound is less sure: r²SCAN missed 6 measured shifts of Ti, Cr, Fe and Co between gases by 0.45 eV on average, or 18% (HSE06 by 0.30 eV). The scale of Ti is set in a metallic crystal, and carries over to other materials less well. On such scales r²SCAN's binding energies of gases were off from measurements by -0.1 to +0.1 eV for Sn, -1.2 to -0.3 eV for Ti, -1.1 to -0.3 eV for Cr, +0.3 to +0.4 eV for Fe and +0.2 to +0.9 eV for Co (at most 0.3%), and no other element was tested. A distance between such a line and another element's has that error too, and shifts between like compounds should be surer. On the molecules by which we chose the PAW files, r²SCAN's shifts differed on average from those of all-electron PySCF, whose whole core relaxes, by 0.09 eV for Ti (3%; 3 molecules; 0.10 eV in the final-state part alone), 0.09 eV for Cl (3%; 7 molecules; 0.03 eV in the final-state part alone), 0.17 eV for Mo (3%; 4 molecules; 0.04 eV in the final-state part alone) and 0.03 eV for O (2%; 8 molecules; 0.05 eV in the final-state part alone). In tests on Al, Cu or Ru, a line moved by 0.02 eV on average and 0.07 at most with the holes twice as far apart, at the same coverage (6 holes, in PBEsol); by 0.01 eV on average and 0.02 at most with a finer k-mesh (6 holes, in PBEsol); by 0.04 eV on average and 0.14 at most with a cutoff of 600 eV and exact projectors (6 holes, in r²SCAN). At the top of a tall species the holes' distance moved one by 0.11 eV. No thicker slab of a metal was tested. No shift of a surface species from a free molecule was checked against measurements, and such a one also has the error of the face's vacuum level. The lines are for this coverage, and include the field of the species in the other cells. In three PBEsol tests outside metals, a quarter of the coverage moved a line by 0.14 to 0.37 eV, or 14 to 27% of the species' change to the vacuum level. A line also depends on its structure: bonds 0.02 Å shorter moved one molecule's Hf 4f by 0.22 eV.", "doubts_on_the_structure": ["It counts as whole, but has 1 Ti–Cl bond stretched by over 18%, and so has gone part of the way to a reaction."], "substrate": {"about": "Its own lines are of a hole in a supercell of 64 atoms of the bulk crystal, at the slab's calculated lattice. The scales' crystals have lattices of their own, so even a pure metal's line can differ a little from the one that sets its scale.", "binding_energy_eV": {"Mo 3d5/2": {"r²SCAN": 227.9, "RPBE": 227.9, "PBEsol": 227.9}}, "clean_face's_work_function_eV": {"r²SCAN": 5.09, "RPBE": 4.9, "PBEsol": 5.16}, "work_function_with_the_species_in_r²SCAN_eV": 5.53}, "lines": [{"line": "Ti 2p3/2", "atom": "Ti1", "which_is": "Ti in TiCl4, bonded to 4 Cl, and to 2 O of the surface", "atoms_like_it_with_itself": 1, "bond_lengths_ang": {"Cl": [2.21, 2.21, 2.36, 2.69], "surface O": [2.02, 2.08]}, "height_over_the_clean_face's_outermost_heavy_atom_ang": 1.7, "doubt": "So cases with and without spin compare poorly.", "binding_energy_eV": {"RPBE": 455.68, "PBEsol": 455.66}, "shifts": [{"from": "free TiCl4's Ti bonded to 4 Cl", "eV": {"RPBE": -4.01, "PBEsol": -3.73}, "initial-state_part_in_r²SCAN_eV": 0.0}], "in_r²SCAN": {"bader_charge_without_and_with_the_hole_e": [2.06, 1.68], "species'_gain_of_bader_electrons_with_the_hole": 1.23, "correction_for_the_hole's_images_already_included_eV": -0.01}}, {"line": "Cl 2p3/2", "atom": "Cl2", "which_is": "Cl in TiCl4, bonded to Ti, and to 3 Mo of the surface", "atoms_like_it_with_itself": 1, "bond_lengths_ang": {"Ti": [2.69], "surface Mo": [2.6, 2.63, 2.86]}, "height_over_the_clean_face's_outermost_heavy_atom_ang": 1.0, "binding_energy_eV": {"r²SCAN": 199.07, "RPBE": 199.07, "PBEsol": 199.12}, "shifts": [{"from": "free TiCl4's Cl bonded to Ti", "eV": {"r²SCAN": -1.86, "RPBE": -1.94, "PBEsol": -1.75}, "initial-state_part_in_r²SCAN_eV": 0.71, "final-state_part_in_r²SCAN_eV": -2.57}], "in_r²SCAN": {"bader_charge_without_and_with_the_hole_e": [-0.6, -0.06], "species'_gain_of_bader_electrons_with_the_hole": 0.57, "correction_for_the_hole's_images_already_included_eV": 0.0}}, {"line": "Cl 2p3/2", "atom": "Cl3", "which_is": "Cl in TiCl4, bonded to Ti, and to Mo of the surface", "atoms_like_it_with_itself": 1, "bond_lengths_ang": {"Ti": [2.36], "surface Mo": [2.68]}, "height_over_the_clean_face's_outermost_heavy_atom_ang": 1.3, "binding_energy_eV": {"r²SCAN": 198.85, "RPBE": 198.84, "PBEsol": 198.87}, "shifts": [{"from": "free TiCl4's Cl bonded to Ti", "eV": {"r²SCAN": -2.08, "RPBE": -2.18, "PBEsol": -2.0}, "initial-state_part_in_r²SCAN_eV": 0.43, "final-state_part_in_r²SCAN_eV": -2.51}], "in_r²SCAN": {"bader_charge_without_and_with_the_hole_e": [-0.58, -0.03], "species'_gain_of_bader_electrons_with_the_hole": 0.6, "correction_for_the_hole's_images_already_included_eV": -0.01}}, {"line": "Cl 2p3/2", "atom": "Cl4", "which_is": "Cl in TiCl4, bonded to Ti", "atoms_like_it_with_itself": 2, "bond_lengths_ang": {"Ti": [2.21]}, "height_over_the_clean_face's_outermost_heavy_atom_ang": 3.0, "binding_energy_eV": {"r²SCAN": 197.94, "RPBE": 197.98, "PBEsol": 197.98}, "shifts": [{"from": "free TiCl4's Cl bonded to Ti", "eV": {"r²SCAN": -3.0, "RPBE": -3.04, "PBEsol": -2.89}, "initial-state_part_in_r²SCAN_eV": -0.7, "final-state_part_in_r²SCAN_eV": -2.3}], "in_r²SCAN": {"bader_charge_without_and_with_the_hole_e": [-0.51, 0.04], "species'_gain_of_bader_electrons_with_the_hole": 0.75, "correction_for_the_hole's_images_already_included_eV": -0.06}}, {"line": "Mo 3d5/2", "atom": "Mo5", "which_is": "surface Mo bonded to O and 10 Mo, and to Cl of the species", "atoms_like_it_with_itself": 3, "bond_lengths_ang": {"O": [2.15], "Mo": "2.63 to 3.20", "species Cl": [2.6]}, "height_over_the_clean_face's_outermost_heavy_atom_ang": -1.1, "binding_energy_eV": {"r²SCAN": 228.08, "RPBE": 228.04, "PBEsol": 228.05}, "shifts": [{"from": "the substrate's own line", "eV": {"r²SCAN": 0.19, "RPBE": 0.15, "PBEsol": 0.15}, "initial-state_part_in_r²SCAN_eV": 0.35, "final-state_part_in_r²SCAN_eV": -0.16}], "in_r²SCAN": {"bader_charge_without_and_with_the_hole_e": [0.43, 0.0], "range_of_the_like_atoms'_initial-state_shifts_from_this_one_eV": [-0.13, 0.04], "correction_for_the_hole's_images_already_included_eV": 0.0}}, {"line": "O 1s", "atom": "O6", "which_is": "surface O bonded to 3 Mo, and to Ti of the species", "atoms_like_it_with_itself": 2, "bond_lengths_ang": {"Mo": [2.05, 2.12, 2.19], "species Ti": [2.08]}, "height_over_the_clean_face's_outermost_heavy_atom_ang": 0.1, "binding_energy_eV": {"r²SCAN": 530.64, "RPBE": 530.65, "PBEsol": 530.9}, "in_r²SCAN": {"bader_charge_without_and_with_the_hole_e": [-1.18, -0.8], "range_of_the_like_atoms'_initial-state_shifts_from_this_one_eV": [0.0, 0.09], "correction_for_the_hole's_images_already_included_eV": 0.0}}, {"line": "Mo 3d5/2", "atom": "Mo7", "which_is": "surface Mo bonded to 2 O and 10 Mo, and to Cl of the species", "atoms_like_it_with_itself": 1, "bond_lengths_ang": {"O": [2.04, 2.06], "Mo": "2.63 to 3.15", "species Cl": [2.86]}, "height_over_the_clean_face's_outermost_heavy_atom_ang": -1.1, "binding_energy_eV": {"r²SCAN": 228.28, "RPBE": 228.23, "PBEsol": 228.23}, "shifts": [{"from": "the substrate's own line", "eV": {"r²SCAN": 0.38, "RPBE": 0.34, "PBEsol": 0.33}, "initial-state_part_in_r²SCAN_eV": 0.48, "final-state_part_in_r²SCAN_eV": -0.1}], "in_r²SCAN": {"bader_charge_without_and_with_the_hole_e": [0.69, 0.23], "correction_for_the_hole's_images_already_included_eV": 0.0}}], "agreement_of_the_functionals": {"shifts_whose_sign_they_agree_on": 6, "shifts_whose_sign_they_disagree_on": 0, "their_mean_span": "0.15 eV, or 8% of the shifts' mean size"}, "clean_face's_top_atoms'_binding_energies_in_r²SCAN_eV": ["O bonded to 3 Mo, 0.0 Å deep: 530.12", "Mo bonded to 2 O and 10 Mo, 1.1 Å deep: 228.29", "Mo bonded to O and 10 Mo, 1.2 Å deep: 228.05", "Mo bonded to 14 Mo, 3.4 Å deep: 228.01"], "structure": {"about": "In Å, with z along the outward normal. The atoms with lines are numbered, and the rest of the species and the slab's nearest atoms follow.", "cell_ang": [[10.891, 0.0, 0.0], [-3.63, 10.268, 0.0], [0.0, 0.0, 21.0]], "atoms": ["Ti1 0.00 0.00 0.00", "Cl2 -2.37 -1.09 -0.67", "Cl3 2.19 0.83 -0.32", "Cl4 0.47 -1.67 1.37", "Mo5 -1.28 -2.17 -2.76", "O6 -0.62 1.22 -1.56", "Mo7 -3.91 -2.23 -2.79", "Cl -0.97 1.40 1.41", "O 0.26 -1.22 -1.59", "O -5.33 -1.28 -1.68", "Mo 0.67 0.36 -2.89", "O -4.42 -3.87 -1.66", "Mo -0.24 2.91 -2.79", "Mo -2.24 0.45 -2.80", "Mo -0.37 -4.66 -2.82", "Mo -4.79 -3.47 -4.99", "Mo 3.26 0.43 -2.74", "Mo -2.96 -4.79 -2.77", "Mo -2.08 -3.46 -5.02", "Mo -4.81 0.35 -2.81", "Mo -0.27 -0.90 -4.97", "Mo -2.98 -0.89 -5.02", "O -1.66 3.84 -1.66", "Mo -6.75 -2.11 -2.85", "Mo 1.60 -2.23 -2.79", "O -6.13 1.32 -1.64", "O 1.07 -3.85 -1.66", "Mo -5.81 -4.69 -2.84", "Mo -5.71 -0.89 -4.99", "Mo 0.64 -3.46 -4.97", "Mo -3.06 2.98 -2.84", "Mo 2.37 3.05 -2.86"]}, "run_times": ["the ground state of a slab in VASP, in PBEsol and then RPBE and then r²SCAN (77 atoms): 2,353 s on 16 vCPUs (AMD EPYC).", "a core hole of a slab in VASP, in PBEsol and then RPBE and then r²SCAN, 7 runs (77 atoms): 2,901 to 5,414 s each on 16 vCPUs (AMD EPYC, Intel Xeon)."]}